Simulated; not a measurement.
{"formula": "PdCu6Au", "space_group": "P-6m2", "property": "Bader charges", "method": {"name": "r²SCAN, with Bader's analysis of the density", "program": "our DFT code", "known_error": "In our tests on over 100 crystals, our DFT code's and VASP's mean charges of an element differed by 0.01 e in the median, and by about 0.3 e at most, in perchlorates, where our DFT code's match a calculation with all the electrons."}, "notes": ["A Bader charge is not an oxidation state: in a salt it's usually smaller, and in an alloy it also counts how the atoms share the space.", "Our own script averages the atoms' charges, and gives any maximum of the density on a bond between two like atoms of a non-metal or metalloid to those atoms.", "Electrons between the atoms, as in an electride, count as an atom's unless the density has a maximum there.", "The values leave out spin–orbit coupling."], "structure": {"cell": {"a": 5.242, "c": 4.269}, "sites": [["Pd", "1a", 0, 0, 0], ["Cu", "3j", 0.506, 0.494, 0], ["Cu", "3k", 0.8303, 0.1697, 0.5], ["Au", "1d", "1/3", "2/3", 0.5]], "relaxed_in": "r²SCAN", "starting_structure": "a calculated one from the Alexandria database"}, "values": {"mean_charges_e": {"Pd": -0.4, "Cu": 0.16, "Au": -0.55}, "mean_basin_volumes_Å3": {"Pd": 16.1, "Cu": 11.3, "Au": 17.9}}, "ground_state": {"method": "r²SCAN", "program": "our DFT code", "energy_above_hull_meV_per_atom": 16, "magnetic_order": "none"}, "notes_on_the_results": {"notes": ["The remaining notes are on the crystal's structure and ground state.", "The crystal lies 16 meV per atom above another structure of this formula, one from Alexandria in space group P4/mmm."]}, "run_times": {"this_property": ["Our DFT code, r²SCAN single point with Bader charges (8 atoms, 1,200 k-points): 40 s on 4 vCPUs (AMD EPYC)."]}}